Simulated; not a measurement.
{"conductor": "Cu2Al3 (D513)", "space_group": "P-3m1 (164)", "shape": "a free-standing (11-20) film", "atoms_in_the_bare_cut's_repeat": "Al21Cu14", "nominal_thickness_nm_at_r²SCAN's_lattice": 1.43, "series": ["The (11-20) films of Cu2Al3 (D513)"], "about": "The ballistic conductance counts the channels that are open along the current, with the atoms at rest. It's the most that this perfect periodic structure could pass, with ideal contacts, and isn't a resistivity: a real line conducts far less once it's longer than a mean free path, and roughness can scatter its surface's states most.", "method": "Plane-wave PAW DFT in VASP, in r²SCAN, PBEsol and RPBE, at 450 eV, with the datasets Al and Cu, about 15 Å of vacuum and no dipole correction. The structure is r²SCAN's, and in PBEsol and RPBE it's scaled evenly to that method's own bulk volume, without being relaxed again. The self-consistent run, which gives the work function, has a Gaussian smearing of 0.06 eV, and k-points that span 60 Å or more. In its fixed potential we took the bands and their slopes at 126 k-points in r²SCAN. Our own script then continued each level linearly across its cell of that mesh, found the chemical potential at 300 K, and averaged the number of open channels over the electrons' energies. The bulk's values are calculated likewise, along the same direction. The nominal thickness is that of a layer that holds the conductor's atoms at the bulk's mean volume for an atom. The excess energy is at 0 K, over as much of the bulk crystal as its atoms make. 1 fΩ m² is 10⁻¹⁵ Ω m², and one quantum is 77.5 µS.", "structure_found_by": "It's a flat cut through the crystal. It keeps r²SCAN's bulk lattice along its plane, in the shortest repeat. PBEsol relaxed all its atoms, both as cut and from a shaken start with no symmetry. The shaken one ended no lower, to within 10 meV, so r²SCAN then relaxed the other. Longer repeats and other packings weren't searched, so it needn't be the lowest form, and a real film might reconstruct or break up. r²SCAN's relaxation has 0.1 eV of smearing, and k-points that span 40 Å or more. With those it also tried a start with parallel moments and one with mixed signs. No moment of 0.1 μB stayed that lowers the cell by 3 meV, so the final runs start with no spin.", "tests": "Our sums gave free electrons' exact conductance within 1% in one, two and three dimensions, but they can miscount at a node or a small gap, usually upwards, unless the mesh there is very fine. Several metals' bulk conductances are within about 1% of those that a second code, our DFT code, gave by another method, and CoSi's and CuAl2's within 3%. A finer mesh moved most tested bulks' by at most about 1%. In seven films, of Cu, Ru, Mo, NiAl, MoP, CoSi and NbAs, a cutoff of 600 eV, 5 Å more vacuum, denser k-points or a finer mesh for the bands moved r²SCAN's conductance by at most 1.1%, its excess energy by 0.4% and its work function by 0.03 eV (0.7%). ", "lab_check": "The conductance hasn't been checked against measurements. The work functions missed our check, on 24 clean faces of ten elements, in films of 1.5 nm or more, against Derry, Kern and Worth's recommended values (as arXiv:1902.07811 quotes them). On average r²SCAN's were 0.28 eV (5.9%) off, PBEsol's 0.20 eV (4.2%) and RPBE's 0.41 eV (8.7%), mostly too low, where our mark was 5%. Their changes between faces were 38 to 43% off, against a mark of 35%, though about 89% had the right sign.", "results": {"r²SCAN": {"ballistic_conductance_along": {"[0001]": {"in_quanta_of_2e2_over_h_per_nm_of_width": 8.7, "per_area_of_the_cross_section_per_fOhm_m2": 0.47, "the_bulk's_per_fOhm_m2": 0.532, "over_the_bulk's": 0.884, "quanta_with_the_chemical_potential_shifted_by_eV": {"-0.2": 9.7, "-0.1": 9.55, "+0.1": 8.04, "+0.2": 7.62}, "conductivity_over_the_bulk's_if_all_states_had_one_lifetime": 0.716}, "[1-100]": {"in_quanta_of_2e2_over_h_per_nm_of_width": 8.84, "per_area_of_the_cross_section_per_fOhm_m2": 0.478, "the_bulk's_per_fOhm_m2": 0.558, "over_the_bulk's": 0.855, "quanta_with_the_chemical_potential_shifted_by_eV": {"-0.2": 10.5, "-0.1": 9.42, "+0.1": 8.72, "+0.2": 8.78}, "conductivity_over_the_bulk's_if_all_states_had_one_lifetime": 0.635}}, "density_of_states_at_the_chemical_potential_per_eV_and_atom_of_the_conductor": 0.239, "the_bulk's_density_of_states": 0.19, "work_function_eV": 4.55, "excess_energy_eV_per_atom": 0.136, "excess_energy_per_nominal_surface_J_m2": 1.08}, "PBEsol": {"lengths_scaled_by": 1.0001, "ballistic_conductance_along": {"[0001]": {"in_quanta_of_2e2_over_h_per_nm_of_width": 9.03, "per_area_of_the_cross_section_per_fOhm_m2": 0.488, "the_bulk's_per_fOhm_m2": 0.572, "over_the_bulk's": 0.852, "quanta_with_the_chemical_potential_shifted_by_eV": {"-0.2": 10.0, "-0.1": 9.9, "+0.1": 8.64, "+0.2": 8.48}, "conductivity_over_the_bulk's_if_all_states_had_one_lifetime": 0.718}, "[1-100]": {"in_quanta_of_2e2_over_h_per_nm_of_width": 9.13, "per_area_of_the_cross_section_per_fOhm_m2": 0.493, "the_bulk's_per_fOhm_m2": 0.591, "over_the_bulk's": 0.834, "quanta_with_the_chemical_potential_shifted_by_eV": {"-0.2": 10.8, "-0.1": 9.96, "+0.1": 9.28, "+0.2": 9.68}, "conductivity_over_the_bulk's_if_all_states_had_one_lifetime": 0.646}}, "density_of_states_at_the_chemical_potential_per_eV_and_atom_of_the_conductor": 0.257, "the_bulk's_density_of_states": 0.234, "work_function_eV": 4.52, "excess_energy_eV_per_atom": 0.139, "excess_energy_per_nominal_surface_J_m2": 1.1}, "RPBE": {"lengths_scaled_by": 1.0197, "ballistic_conductance_along": {"[0001]": {"in_quanta_of_2e2_over_h_per_nm_of_width": 9.37, "per_area_of_the_cross_section_per_fOhm_m2": 0.496, "the_bulk's_per_fOhm_m2": 0.614, "over_the_bulk's": 0.809, "quanta_with_the_chemical_potential_shifted_by_eV": {"-0.2": 9.82, "-0.1": 9.82, "+0.1": 9.35, "+0.2": 9.38}, "conductivity_over_the_bulk's_if_all_states_had_one_lifetime": 0.67}, "[1-100]": {"in_quanta_of_2e2_over_h_per_nm_of_width": 9.37, "per_area_of_the_cross_section_per_fOhm_m2": 0.497, "the_bulk's_per_fOhm_m2": 0.618, "over_the_bulk's": 0.803, "quanta_with_the_chemical_potential_shifted_by_eV": {"-0.2": 10.8, "-0.1": 10.0, "+0.1": 9.76, "+0.2": 10.6}, "conductivity_over_the_bulk's_if_all_states_had_one_lifetime": 0.628}}, "density_of_states_at_the_chemical_potential_per_eV_and_atom_of_the_conductor": 0.287, "the_bulk's_density_of_states": 0.274, "work_function_eV": 4.33, "excess_energy_eV_per_atom": 0.107, "excess_energy_per_nominal_surface_J_m2": 0.81}}, "agreement_on_the_conductance_per_area": {"[0001]": {"range_across_methods_as_percent_of_their_mean": 5, "it_is": "below the bulk's in every method"}, "[1-100]": {"range_across_methods_as_percent_of_their_mean": 4, "it_is": "below the bulk's in every method"}}, "inside_the_film": {"about": "In r²SCAN. The shares of the conductance along [0001] weigh each state by its projections on the atoms' spheres, which favour d orbitals.", "layers": 7, "spacings_of_the_top_layers_in_the_bulk_and_here_A": [[2.048, 2.076], [2.048, 2.079], [2.048, 2.07]], "percent_of_the_conductance_by_layer_from_the_top": [["Al3Cu2", 13.5], ["Al3Cu2", 13.0], ["Al3Cu2", 15.6], ["Al3Cu2", 15.8], ["Al3Cu2", 15.6], ["Al3Cu2", 13.0], ["Al3Cu2", 13.5]]}, "structure_in_r²SCAN": {"repeat_A": [[4.9895, 0.0, 0.0], [0.0, 7.095, 0.0]], "currents'_directions": {"[0001]": [1.0, 0.0, 0.0], "[1-100]": [0.0, 1.0, 0.0]}, "atoms_A": [["Cu", 0.733, 4.713, 7.471], ["Cu", 4.257, 2.382, 7.471], ["Al", 3.249, 4.728, 7.433], ["Al", 1.741, 2.367, 7.433], ["Al", 0.0, 0.0, 7.317], ["Cu", 0.766, 1.149, 9.548], ["Cu", 4.223, 5.946, 9.548], ["Al", 3.235, 1.192, 9.451], ["Al", 1.754, 5.902, 9.451], ["Al", 0.0, 3.547, 9.51], ["Cu", 0.783, 4.719, 11.587], ["Cu", 4.206, 2.376, 11.587], ["Al", 3.234, 4.744, 11.562], ["Al", 1.756, 2.351, 11.562], ["Al", 0.0, 0.0, 11.6], ["Cu", 0.798, 1.182, 13.65], ["Cu", 4.192, 5.913, 13.65], ["Al", 3.246, 1.193, 13.65], ["Al", 1.743, 5.902, 13.65], ["Al", 0.0, 3.547, 13.65], ["Cu", 0.783, 4.719, 15.713], ["Cu", 4.206, 2.376, 15.713], ["Al", 3.234, 4.744, 15.738], ["Al", 1.756, 2.351, 15.738], ["Al", 0.0, 0.0, 15.7], ["Cu", 0.766, 1.149, 17.752], ["Cu", 4.223, 5.946, 17.752], ["Al", 3.235, 1.192, 17.849], ["Al", 1.754, 5.902, 17.849], ["Al", 0.0, 3.547, 17.79], ["Cu", 0.733, 4.713, 19.829], ["Cu", 4.257, 2.382, 19.829], ["Al", 3.249, 4.728, 19.867], ["Al", 1.741, 2.367, 19.867], ["Al", 0.0, 0.0, 19.983]]}, "run_times": ["r²SCAN relaxation of a bulk crystal, in VASP, 2 runs (5 atoms): 97 to 263 s each on 16 vCPUs (AMD EPYC).", "r²SCAN bands of a bulk crystal, in VASP (5 atoms): 396 s on 32 vCPUs (AMD EPYC).", "PBEsol relaxation of a bulk crystal, in VASP, 2 runs (5 atoms): 46 to 96 s each on 16 vCPUs (AMD EPYC).", "PBEsol bands of a bulk crystal, in VASP (5 atoms): 164 s on 32 vCPUs (AMD EPYC).", "RPBE relaxation of a bulk crystal, in VASP, 2 runs (5 atoms): 24 to 106 s each on 16 vCPUs (Intel Xeon).", "RPBE bands of a bulk crystal, in VASP (5 atoms): 156 s on 32 vCPUs (AMD EPYC).", "PBEsol relaxation of a film, in VASP, 2 runs (35 atoms): 1,740 to 2,349 s each on 32 vCPUs (AMD EPYC).", "r²SCAN relaxation of a film, in VASP (35 atoms): 1,563 s on 32 vCPUs (AMD EPYC).", "r²SCAN single point of a film, in VASP, 2 runs (35 atoms): 1,550 to 1,759 s each on 32 vCPUs (AMD EPYC, Intel Xeon).", "r²SCAN bands of a film, in VASP (35 atoms): 5,966 s on 32 vCPUs (AMD EPYC).", "r²SCAN single point of a bulk crystal, in VASP (5 atoms): 443 s on 16 vCPUs (Intel Xeon).", "PBEsol bands of a film, in VASP (35 atoms): 2,018 s on 32 vCPUs (AMD EPYC).", "PBEsol single point of a bulk crystal, in VASP (5 atoms): 228 s on 16 vCPUs (AMD EPYC).", "RPBE bands of a film, in VASP (35 atoms): 3,184 s on 32 vCPUs (AMD EPYC).", "RPBE single point of a bulk crystal, in VASP (5 atoms): 222 s on 16 vCPUs (Intel Xeon)."]}